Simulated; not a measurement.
{"formula": "SbP2", "space_group": "C2/m", "property": "electric field gradients and quadrupole couplings", "method": {"name": "r²SCAN+rVV10", "program": "dft", "known_error": "In our tests on 74 crystals, 83 quadrupole couplings of various elements lay typically 10% from the measured ones, and within 25% four times in five, though small ones can be far off."}, "notes": ["The gradients are for atoms at rest. Vzz is the tensor's principal value of largest size. A coupling is the size of eQVzz/h, for the isotope's tabulated quadrupole moment Q (Stone, IAEA, INDC(NDS)-0833, 2021). A site's number counts its element's sites in the structure's order.", "Spin–orbit coupling is left out, which can move the gradients at and beside Sb. In our tests it moved some heavy elements' by next to nothing, and Bi's in Bi₂Se₃ by over half."], "caution": "Some of these results are doubtful; see the notes after them.", "structure": {"cell": {"a": 11.776, "b": 3.213, "c": 8.485, "beta": 112.56}, "sites": [["Sb", "4i", 0.073, 0, 0.1794], ["P", "4i", 0.1273, 0, 0.7612], ["P", "4i", 0.3982, 0, 0.4261]], "relaxed_in": "r²SCAN+rVV10", "starting_structure": "a calculated one from the Alexandria database"}, "values": {"sites": {"Sb": {"Vzz_1e21_V_per_m2": -12.6, "asymmetry": 0.03, "Vzz_axis": "at 69° to its shortest bond (to P)", "isotope": "121Sb", "quadrupole_coupling_size_MHz": 165, "highest_NQR_line_MHz": 49.6}, "P1": {"Vzz_1e21_V_per_m2": -7.17, "asymmetry": 0.08}, "P2": {"Vzz_1e21_V_per_m2": -7.31, "asymmetry": 0.05}}}, "ground_state": {"method": "r²SCAN+rVV10", "program": "dft", "energy_above_hull_meV_per_atom": 53, "magnetic_order": "none"}, "notes_on_the_results": {"notes": ["By Löwdin's projections, Sb's p orbital along the axis of Vzz holds 1.07 electrons, and the two across it 0.98 each on average. These counts move charge from anions to cations, so they compare only between sites with like neighbours, and to about 0.03 electron. In our tests an imbalance of under 0.2 electron followed the gradient poorly.", "At P1 and P2, a coarser mesh of k-points may change the gradient by up to a quarter, or by 0.04 × 10²¹ V/m² where it is small."]}, "run_times": {"this_property": ["r²SCAN+rVV10 single point with electric field gradients, 2 runs (6 atoms): 10 s (1,458 k-points) and 16 s (2,904 k-points) on 16 vCPUs (AMD EPYC).", "r²SCAN+rVV10 single point (6 atoms, 735 k-points): 9 s on 16 vCPUs (AMD EPYC).", "Together these used 9.3 vCPU-minutes."]}}